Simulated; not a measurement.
{"formula": "CaCu", "space_group": "R-3m", "property": "electric field gradients and quadrupole couplings", "method": {"name": "r²SCAN+rVV10", "program": "dft", "known_error": "In our tests on 74 crystals, 83 quadrupole couplings of various elements lay typically 10% from the measured ones, and within 25% four times in five, though small ones can be far off."}, "notes": ["The gradients are for atoms at rest. Vzz is the tensor's principal value of largest size. A coupling is the size of eQVzz/h, for the isotope's tabulated quadrupole moment Q (Stone, IAEA, INDC(NDS)-0833, 2021)."], "caution": "Some of these results are doubtful; see the notes after them.", "values": {"sites": {"Ca": {"Vzz_1e21_V_per_m2": -0.17, "asymmetry": 0.0, "isotope": "43Ca", "quadrupole_coupling_size_MHz": 0.167, "highest_NQR_line_MHz": 0.036}, "Cu": {"Vzz_1e21_V_per_m2": 4.25, "asymmetry": 0.0, "Vzz_axis": "along c", "isotope": "63Cu", "quadrupole_coupling_size_MHz": 22.6, "highest_NQR_line_MHz": 11.3}}}, "structure": {"cell": {"a": 4.124, "c": 21.321}, "sites": [["Ca", "6c", 0, 0, 0.0876], ["Cu", "6c", 0, 0, 0.3329]], "relaxed_in": "r²SCAN+rVV10", "starting_structure": "a calculated one from the Alexandria database"}, "ground_state": {"method": "r²SCAN+rVV10", "program": "dft", "energy_above_hull_meV_per_atom": 13, "magnetic_order": "none"}, "notes_on_the_results": {"notes": ["By Löwdin's projections, Cu's d orbitals hold 9.78 electrons, and dxy + dx²−y² − (dxz + dyz)/2 − dz² is −0.01, with z along the axis of Vzz. These counts move charge from anions to cations, so they compare only between sites with like neighbours, and to about 0.03 electron. A positive imbalance makes Vzz more positive, but uneven p orbitals, which aren't counted, often outweigh it.", "At Ca, a coarser mesh of k-points may change the gradient by up to a quarter, or by 0.04 × 10²¹ V/m² where it is small.", "The remaining notes are on the crystal's structure and ground state.", "The crystal lies 13 meV per atom above another structure of this formula, one from the Materials Project in space group Pnma."]}, "run_times": {"this_property": ["r²SCAN+rVV10 single point with electric field gradients, 2 runs (4 atoms): 10 s (10,800 k-points) and 10 s (4,000 k-points) on 16 vCPUs.", "r²SCAN+rVV10 single point (4 atoms, 2,048 k-points): 33 s on 4 vCPUs (Intel Xeon).", "Together these used 7.5 vCPU-minutes."]}}